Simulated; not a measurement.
{"title": "H• breaking the last Si–Si back bond of (*Si)SiCl₃, on Si(111), with one H on each top Si atom", "sort": "a radical's attack on the last back bond", "process": "chemical etching, by neutral molecules or atoms in a vacuum, with no ions, light or solvent", "equation": "(*Si)SiCl₃ + H(g) → *Si• + SiHCl₃(g)", "notation": "A star marks an atom that is bound to the rest of the solid, a dot a dangling bond, and (g) one molecule or atom in the gas.", "surface": "Si(111), with one H on each top Si atom. In place of one H, a further Si atom with Cl, Cl and Cl was bound to the surface.", "molecules": ["H, hydrogen atom"], "series": [{"series": "A radical breaks one of a surface atom's bonds (the surface: Si(111), with one H on each top Si atom; the site: 1; the bond: to *Si (a back bond); the atom's end groups: Cl₃; the atom's bonds to the solid: 1; the atom that the radical attacks: the reacting one; the added atom: Si)", "what_changes": "the etchant", "here": "H"}, {"series": "A radical breaks one of a surface atom's bonds (the etchant: H; the surface: Si(111), with one H on each top Si atom; the site: 1; the bond: to *Si (a back bond); the atom's bonds to the solid: 1; the atom that the radical attacks: the reacting one; the added atom: Si)", "what_changes": "the atom's end groups", "here": "Cl₃"}], "method": {"slab": "The slab was cut from the bulk crystal, with 3 bilayers and an H-capped back. The lowest bilayer and its H are held. For this record DFT relaxed all but the 27 held atoms of the slab's 75 (Si₅₅H₁₇Cl₃), in a periodic cell of 11.53 by 11.53 Å at 120° (1.15 nm²) that is 27.5 Å high.", "dft": "Plane-wave PAW DFT, with a cutoff of 510 eV (around which the plane waves fade out), a 2×2 mesh of k-points shifted from Γ by 0.5 and 0.5 of a step, Gaussian smearing of 0.01 eV and a dipole correction. Each gas is one molecule in a box, at the same cutoff. Structures were converged on r²SCAN+rVV10's own forces, to 0.03 eV/Å unless a doubt says otherwise, by our optimiser, in which a learned potential only chooses the next point. Each energy is then a single point with a search for lower electronic states, magnetic ones included. The values in HSE06-D3(BJ), rev-vdW-DF2 and RPBE are such single points on r²SCAN+rVV10's structures, and not those methods' own minima or saddles. RPBE has no dispersion term, so can put a state that dispersion binds, as it does a large adsorbed molecule, far too high.", "search": "Paths were searched with the potential PET-MAD (PET-MAD-S 1.6, learned from r²SCAN without spin), with D3(BJ) added. From 1 choice of reacting atoms it relaxed 95 poses with the bonds half made, tried to climb from 2 of them to saddles, and drove the bonds from 10 other starts, and found 11 paths, repeats included. The lowest paths, if any, were then tried in DFT. A lower path, or another reaction altogether, may exist. Any barrier between the gas and the path's start wasn't searched for in DFT. Beside those counts, a second search from 21 new starts, with another learned potential, offered DFT one further path. Paths that begin after some other reaction were refused. The lowest product was also sought by a second search, from new starts. Those searches gave DFT a path over a saddle, with its top at +0.29 eV from the reactants apart in r²SCAN+rVV10. In a further try DFT led the etchant to the bond along 5 open lines, which PET-MAD had helped to choose. On a line, one of the etchant's atoms was held near points 0.2 Å apart while the rest relaxed roughly, and was then let go. Saddles were sought freely from the humps of any line that ended as asked. Of 5 starts, 3 gave the step's new bonds with no other change, and 2 took the etchant to another atom or bond. The path that is given came from that try.", "clusters": "A value “on a cluster” is the slab's in HSE06-D3(BJ), plus the named method's less HSE06-D3(BJ)'s on H10Cl3Si5, which is cut from each structure around the reacting atoms, with H on its 9 cut bonds. A gas is its own cluster. Those runs are the DFT code's, all-electron and scalar-relativistic, with the functionals in x2c-TZVPPall with added diffuse functions, and with no counterpoise correction. CCSD(T) is on restricted Hartree–Fock orbitals, with a frozen core and frozen natural orbitals, in x2c-TZVPPall, and MP2 adds the step to x2c-QZVPPall with diffuse functions, without extrapolating. Whatever the cluster leaves out, such as most of a molecule's binding by dispersion, stays the hybrid's. As a test of the cut, the change from r²SCAN+rVV10 to HSE06-D3(BJ) in the reaction energy differs by 0.12 eV between cluster and slab, or 13% of that value.", "zero_point_terms": "They are harmonic, from the vibrations of 9 atoms at and around the reacting bonds, with all the others held.", "warnings": "The optimiser's points go through the program's interface for dynamics, which can warn of a trajectory's energy whenever the search jumps to an unrelated structure. A real change of electronic state at a given structure shows against its single point, and is then listed as a doubt."}, "known_errors": ["For five abstractions of H from silanes and germane by H or Br atoms in the gas, whose measured activation energies are 0.03 to 0.22 eV, r²SCAN+rVV10 and HSE06-D3(BJ) gave no barrier, and CCSD(T) on r²SCAN+rVV10's paths was 67% too low, so all missed our mark. The highest step of one atom's removal didn't predict the measured activation energies of eight whole etches of Si and SiO₂, and missed our mark. Three of those, all by halogens or their atoms, had a stage for which no path to a stable product was found, and the other five were off by 0.8 eV on average (about 80%).", "In a random 44 steps with a whole barrier, a harder search from another seed moved that by a mean 0.04 eV (3%), and lowered no highest saddle by over 0.05 eV, but in two it found only a barrier 0.3 or 0.5 eV (5 or 48%) higher. Of eight with a partial or stray path, it lowered one by 1.05 eV (75% of those barriers' mean). Of 11 with no barrier, it gave a saddle in one. ", "Energies are electronic ones, extrapolated to no smearing, with no zero-point, thermal or entropy terms and no spin–orbit coupling. They hold for this slab and coverage, and the slab's size wasn't varied for this case."], "doubts": ["Semilocal DFT spreads an unpaired electron too widely, which usually lowers a radical's barriers, and can remove them."], "reacting_bonds": {"mechanism_searched": "The radical binds to the reacting Si atom, and the bond parts. An attack on the bond's other atom is another step.", "site_and_mechanism": "directly", "bonds_to_form": ["Si72–H76"], "bonds_to_break": ["Si72–Si46"]}, "outcome": "No barrier was found along this path. DFT followed it to the reacted state. It starts 0.08 eV below the reactants apart, with the gas's nearest atom 2.5 Å from one of the surface's. The etchant was led in along one line, and was let go 2.0 Å from the atom at which it was aimed. From any point to a later one the energy rose by no more than 0.05 eV. The step's largest rise is from the path's end to the products apart. A free etchant may well be drawn to another atom first.", "values": [{"quantity": "barrier from the path's start to its end", "definition": "No saddle was found, in r²SCAN+rVV10. The other methods didn't test that.", "eV": {"r²SCAN+rVV10": 0.0}}, {"quantity": "largest rise", "definition": "Each method's own largest rise from one state to a later one, between the reactants and the products, among the states that it calculated. In r²SCAN+rVV10 it's from the path's end to the products apart.", "eV": {"r²SCAN+rVV10": 0.29, "CCSD(T) on a cluster": 0.38, "HSE06-D3(BJ)": 0.47, "rev-vdW-DF2": 0.31, "RPBE": 0.0, "ωB97M-V on a cluster": 0.4}, "agreement": "The slab's 3 methods with dispersion span 0.18 eV, or 62% of r²SCAN+rVV10's value.", "zero_point_term_to_add_eV": {"r²SCAN+rVV10": -0.01}}, {"quantity": "reaction energy", "definition": "The energy of the products apart less that of the reactants apart. It's negative where the step releases energy. The surface after was relaxed from this path's end, and may not be in its lowest form.", "eV": {"r²SCAN+rVV10": -0.9, "CCSD(T) on a cluster": -0.76, "HSE06-D3(BJ)": -0.59, "rev-vdW-DF2": -0.92, "RPBE": -1.58, "ωB97M-V on a cluster": -0.73}, "agreement": "The slab's 3 methods with dispersion agree on the sign, and span 0.33 eV, or 37% of r²SCAN+rVV10's value. RPBE, without dispersion, has the same sign as r²SCAN+rVV10.", "zero_point_term_to_add_eV": {"r²SCAN+rVV10": 0.2}}, {"quantity": "reaction energy before anything leaves", "definition": "The energy of the path's end less that of the reactants apart.", "eV": {"r²SCAN+rVV10": -1.2, "CCSD(T) on a cluster": -1.14, "HSE06-D3(BJ)": -1.06, "rev-vdW-DF2": -1.24, "RPBE": -1.4, "ωB97M-V on a cluster": -1.13}, "agreement": "The slab's 3 methods with dispersion agree on the sign, and span 0.18 eV, or 15% of r²SCAN+rVV10's value. RPBE, without dispersion, has the same sign as r²SCAN+rVV10.", "zero_point_term_to_add_eV": {"r²SCAN+rVV10": 0.21}}, {"quantity": "desorption energy of what leaves", "definition": "The energy of the products apart less that of the path's end. It includes the surface's relaxation afterwards, and no barrier to it was searched for.", "eV": {"r²SCAN+rVV10": 0.29, "CCSD(T) on a cluster": 0.38, "HSE06-D3(BJ)": 0.47, "rev-vdW-DF2": 0.31, "RPBE": -0.18, "ωB97M-V on a cluster": 0.4}, "agreement": "The slab's 3 methods with dispersion agree on the sign, and span 0.18 eV, or 62% of r²SCAN+rVV10's value. RPBE, without dispersion, has the opposite sign to r²SCAN+rVV10.", "zero_point_term_to_add_eV": {"r²SCAN+rVV10": -0.01}}], "notes": ["A separate search over sites and conformers found no product of this equation alone that lies more than 0.05 eV below this path's."], "states": {"about": "All of these are r²SCAN+rVV10's, unless a key names another method. An atom's number is its place in the cell, and a bonded neighbour is any atom within about 1.3 times the sum of the covalent radii, which at a saddle can be a mere contact. Energies count from the surface before the step, with any arriving gas far away. Stiff vibrations are the harmonic ones above 1300 cm⁻¹, of the atoms around the reacting bonds alone. Bader's charges are left out where their basins were doubtful, and on a slab with covalent bonds between like atoms, where their signs can mislead. Löwdin's are on another scale, and are too positive by the electrons that their orbitals miss, as their mean shows. Atoms' moments are Hirshfeld's. A slab's gap and edges are those of the whole thin slab at its k-points, surface states and underside included, so they aren't the material's own. Those points omit Γ, so they can overstate even the slab's gap, and serve only to compare states. Where a molecule has no bound empty level, its LUMO is a state of its box. The dipole is the whole cell's, and is positive where its positive end is on top.", "in_order": [{"state": "the surface before the step", "is": "a minimum", "lengths_Å": {"Si72–Si46": 2.34}, "bonded_neighbours_Å": {"Si46": "Si72 2.34, Si43 2.35, Si45 2.35, Si37 2.35", "Si72": "Cl75 2.05, Cl73 2.05, Cl74 2.05, Si46 2.34"}, "loewdin_charges_e": {"Si46": -0.01, "Si72": 0.92, "mean of all atoms": 0.04}, "gap_eV": {"r²SCAN+rVV10": 1.42, "HSE06-D3(BJ)": 1.85}, "band_edges_from_the_vacuum_eV": {"r²SCAN+rVV10": {"highest_filled": -5.36, "lowest_empty": -3.93}, "HSE06-D3(BJ)": {"highest_filled": -5.62, "lowest_empty": -3.77}}, "dipole_e_Å": -0.2}, {"state": "the arriving gas", "is": "an atom of H", "bonded_neighbours_Å": {"H76": "none"}, "loewdin_charges_e": {"H76": 0.0, "mean of all atoms": 0.0}, "moments_muB": {"molecule": 1.0, "H76": 1.0}}, {"state": "the path's start", "is": "no minimum, but the outer end of the line along which the etchant was led", "energy_eV": -0.08, "lengths_Å": {"Si72–H76": 3.7, "Si72–Si46": 2.34}}, {"state": "the path's end", "is": "a minimum", "energy_eV": -1.2, "lengths_Å": {"Si72–H76": 1.47, "Si72–Si46": 3.83}, "stiff_vibrations_per_cm": [2296], "bonded_neighbours_Å": {"Si46": "Si37 2.33, Si43 2.33, Si45 2.33", "Si72": "H76 1.47, Cl75 2.03, Cl74 2.03, Cl73 2.03", "H76": "Si72 1.47"}, "loewdin_charges_e": {"Si46": 0.02, "Si72": 1.07, "H76": -0.1, "mean of all atoms": 0.04}, "moments_muB": {"cell": 1.0, "Si46": 0.55}, "gap_eV": {"r²SCAN+rVV10": 1.1, "HSE06-D3(BJ)": 1.48}, "dipole_e_Å": -0.1}, {"state": "the surface after the step", "is": "a minimum", "bonded_neighbours_Å": {"Si46": "Si37 2.33, Si45 2.33, Si43 2.33"}, "loewdin_charges_e": {"Si46": 0.03, "mean of all atoms": 0.04}, "moments_muB": {"cell": 1.0, "Si46": 0.6}, "gap_eV": {"r²SCAN+rVV10": 1.1, "HSE06-D3(BJ)": 1.48}, "band_edges_from_the_vacuum_eV": {"r²SCAN+rVV10": {"highest_filled": -5.05, "lowest_empty": -3.95}, "HSE06-D3(BJ)": {"highest_filled": -5.28, "lowest_empty": -3.79}}, "dipole_e_Å": -0.01}, {"state": "the leaving gas", "is": "a molecule of SiHCl₃", "lengths_Å": {"Si72–H76": 1.47}, "stiff_vibrations_per_cm": [2302], "bonded_neighbours_Å": {"Si72": "H76 1.47, Cl75 2.03, Cl73 2.03, Cl74 2.03", "H76": "Si72 1.47"}, "loewdin_charges_e": {"Si72": 1.09, "H76": -0.08, "mean of all atoms": 0.07}, "homo_lumo_gap_eV": {"r²SCAN+rVV10": 7.45, "HSE06-D3(BJ)": 8.21}}]}, "structures": {"about": "Positions in Å of the reacting groups and the atoms that hold them, with the vacuum along +z. The minima and saddles are r²SCAN+rVV10's. The slab is periodic in its plane, so two bonded atoms may be printed a cell apart.", "the path's start": "Si37 5.78 5.55 13.79; Si43 1.91 5.55 13.79; Si45 3.85 2.20 13.79; Si46 3.85 4.44 14.53; Si72 3.85 4.44 16.86; Cl73 3.84 6.34 17.63; Cl74 2.20 3.50 17.64; Cl75 5.49 3.50 17.64; H76 3.85 0.84 17.71", "the path's end": "Si37 5.78 5.55 13.78; Si43 1.91 5.55 13.78; Si45 3.85 2.21 13.77; Si46 3.84 4.44 14.45; Si72 4.00 3.76 18.21; Cl73 5.43 5.18 18.02; Cl74 2.17 4.63 18.08; Cl75 4.19 2.86 20.02; H76 4.15 2.76 17.15"}, "run_times": ["relaxations with the learned potential PET-MAD and D3(BJ) (75 atoms): 45 s on 8 vCPUs (AMD EPYC).", "r²SCAN+rVV10 relaxation, with the learned potential PET-MAD choosing the steps, 10 runs (71 to 76 atoms): 24 to 319 s each on 16 vCPUs (AMD EPYC, Intel Xeon).", "r²SCAN+rVV10 single point, with a search for lower electronic states, 17 runs (71 to 76 atoms): 38 to 2,057 s each on 16 vCPUs (AMD EPYC, Intel Xeon).", "search for the step's paths with the learned potential PET-MAD and D3(BJ) (76 atoms): 190 s on 16 vCPUs (AMD EPYC).", "starts for a second search with the learned potential PET-MAD and D3(BJ) (76 atoms): 74 s on 8 vCPUs (AMD EPYC).", "searches for saddles and their ends with a learned potential, and not DFT (76 atoms): 50 s on one shared H100.", "single points on a second search's paths with the learned potential PET-MAD and D3(BJ) (76 atoms): 30 s on 4 vCPUs (Intel Xeon).", "r²SCAN+rVV10 relaxation of a molecule in the DFT code, with the learned potential PET-MAD choosing the steps, 4 runs (1 to 5 atoms): 36 to 99 s each on 8 vCPUs (AMD EPYC, Intel Xeon).", "r²SCAN+rVV10 single point of a molecule in the DFT code, with a search for lower electronic states, 4 runs (1 to 5 atoms): 39 to 62 s each on 8 vCPUs (AMD EPYC, Intel Xeon).", "r²SCAN+rVV10 search for saddles and their ends in the DFT code, with the learned potential PET-MAD choosing the steps (76 atoms): 5,695 s on 16 vCPUs (AMD EPYC).", "search for the lowest product with the learned potential PET-MAD and D3(BJ) (76 atoms): 63 s on 16 vCPUs (Intel Xeon).", "first guesses at the step's saddles with the learned potential PET-MAD and D3(BJ) (76 atoms): 79 s on 16 vCPUs (AMD EPYC).", "relaxations with a learned potential, and not DFT (71 atoms): 5 s on one shared H100.", "checks of the proposed structures with the learned potential PET-MAD and D3(BJ) (76 atoms): 32 s on 8 vCPUs (AMD EPYC).", "rev-vdW-DF2 single point of a molecule in the DFT code, with a search for lower electronic states, 2 runs (1 to 5 atoms): 11 to 23 s each on 8 vCPUs (AMD EPYC).", "RPBE single point of a molecule in the DFT code, with a search for lower electronic states, 2 runs (1 to 5 atoms): 8 to 14 s each on 8 vCPUs (AMD EPYC).", "HSE06-D3(BJ) single point of a molecule in the DFT code, with a search for lower electronic states, 2 runs (1 to 5 atoms): 8 to 27 s each on 8 vCPUs (AMD EPYC).", "rev-vdW-DF2 single point, with a search for lower electronic states (75 atoms): 49 s on 16 vCPUs (AMD EPYC).", "RPBE single point, with a search for lower electronic states (75 atoms): 39 s on 16 vCPUs (AMD EPYC).", "HSE06-D3(BJ) single point, with a search for lower electronic states (75 atoms): 14 s on one H200.", "rev-vdW-DF2 single points on 6 structures in the DFT code, with a search for lower electronic states (76 atoms): 387 s on 16 vCPUs (AMD EPYC).", "RPBE single points on 6 structures in the DFT code, with a search for lower electronic states (76 atoms): 894 s on 16 vCPUs (Intel Xeon).", "HSE06-D3(BJ) single points on 6 structures in the DFT code, with a search for lower electronic states (76 atoms): 97 s on one H100.", "r²SCAN+rVV10 force constants by finite differences in the DFT code, 10 runs (71 to 76 atoms): 411 to 5,692 s each on 16 vCPUs (AMD EPYC, Intel Xeon, Intel Xeon 6975P-C, Intel Xeon Platinum 8488C).", "r²SCAN+rVV10 force constants by finite differences in the DFT code, 2 runs (1 to 5 atoms): 29 to 113 s each on 8 vCPUs (AMD EPYC).", "search for open lines to the bond with the learned potential PET-MAD and D3(BJ) (76 atoms): 220 s on 16 vCPUs (AMD EPYC).", "r²SCAN+rVV10 search for a direct attack in the DFT code, with the learned potential PET-MAD choosing the steps, 5 runs (76 atoms): 414 to 2,576 s each on 16 vCPUs (AMD EPYC).", "rev-vdW-DF2 single points on 3 structures in the DFT code, with a search for lower electronic states (76 atoms): 190 s on 16 vCPUs (AMD EPYC).", "RPBE single points on 3 structures in the DFT code, with a search for lower electronic states (76 atoms): 115 s on 16 vCPUs (AMD EPYC).", "HSE06-D3(BJ) single points on 3 structures in the DFT code, with a search for lower electronic states (76 atoms): 620 s on 16 vCPUs (AMD EPYC).", "single points of a molecule or a capped cluster in HSE06-D3(BJ), ωB97M-V, r²SCAN+rVV10, in a triple-zeta basis, in the DFT code, 6 runs (1 to 18 atoms): 4 to 86 s each on 8 vCPUs (AMD EPYC, Intel Xeon).", "CCSD(T) of a molecule or a capped cluster in a triple-zeta basis, with MP2 in a quadruple-zeta one, in the DFT code, 3 runs (17 to 18 atoms): 59 to 471 s each on 16 vCPUs (AMD EPYC, Intel Xeon).", "CCSD(T) of a molecule or a capped cluster in a triple-zeta basis, with MP2 in a quadruple-zeta one, in the DFT code, 3 runs (1 to 13 atoms): 3 to 464 s each on 8 vCPUs (AMD EPYC, Intel Xeon)."]}